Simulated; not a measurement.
{"formula": "Y6CSe3S2", "space_group": "C2/m", "property": "relaxed structure and formation energy", "method": {"name": "r²SCAN", "program": "dft", "known_error": "On compounds other than oxides and halides in our tests, it missed measured formation enthalpies by 0.06 eV per atom and volumes by 1.6% on average. Its competing phases and elements may have used one too. Put on one zero, their energies agreed within 0.13 meV per atom in nine of ten, but about one magnetic run in fifty ended in another state."}, "notes": ["A learned potential took the relaxation's first steps, and DFT finished it. No distortion of lower symmetry was looked for, except any that an order of spins or orbitals brings, so the crystal may be unstable against one.", "The hull is built from a list of measured and predicted phases of these elements, in the same method. Most of those were relaxed by a learned potential and then loosely by DFT, which in a few left the potential's cell as it was.", "In our tests the cohesive energies of 22 transition metals missed by 0.4 eV per atom on average, and a compound carries its elements' errors in proportion.", "The states at the Fermi level are averaged over about 0.1 eV.", "A label such as Y1 counts that element's sites, in the structure's order.", "The formation energy is relative to hcp Y (ferromagnetic in r²SCAN, unlike the real metal; the moments lower that metal by about 40 meV per Y atom), graphite, trigonal Se and orthorhombic S₈.", "Our list of phases has no other structure of this formula, so none was compared."], "structure": {"cell": {"a": 6.796, "b": 11.758, "c": 6.935, "beta": 109.03}, "sites": [["Y", "4i", 0.2337, 0, 0.781], ["Y", "8j", 0.2253, 0.1537, 0.2155], ["C", "2a", 0, 0, 0], ["Se", "2d", 0, 0.5, 0.5], ["Se", "4h", 0, 0.1725, 0.5], ["S", "4g", 0, 0.3339, 0]], "relaxed_in": "r²SCAN", "before_relaxation": {"source": "a calculated one from the Alexandria database", "space_group": "C2/m", "cell": {"a": 6.811, "b": 11.775, "c": 6.974, "beta": 108.9}, "sites": [["Y", "4i", 0.2337, 0, 0.7817], ["Y", "8j", 0.2247, 0.1536, 0.2144], ["C", "2a", 0, 0, 0], ["Se", "2d", 0, 0.5, 0.5], ["Se", "4h", 0, 0.1727, 0.5], ["S", "4g", 0, 0.3341, 0]]}}, "values": {"formation_energy_eV_per_atom": -1.947, "energy_above_hull_meV_per_atom": 0, "cohesive_energy_eV_per_atom": 5.77, "band_gap_eV": 0.0, "states_at_fermi_level_per_eV_per_atom": 0.33, "unenhanced_sommerfeld_coefficient_mJ_per_K2_per_mol_of_atoms": 0.78, "density_g_per_cm3": 5.37, "volume_Å3_per_atom": 21.83, "magnetic_order": "none", "dimensions_of_bonding": 3, "is_polar": false, "nearest_neighbours_Å": {"Y–C": 2.52, "Y–S": 2.75, "Y–Se": 2.87}, "neighbours": {"Y1": "1 C at 2.53 Å, 2 S at 2.76 Å, 3 Se (2 at 2.90 and 1 at 3.06 Å) and 4 Y (2 at 3.53 and 2 at 3.61 Å) [YCS₂Se₃ octahedron, angles 83 to 96°]", "Y2": "1 C at 2.52 Å, 2 S at 2.75 Å, 3 Se (2 at 2.87 and 1 at 3.03 Å) and 4 Y (1 at 3.51, 1 at 3.53 and 2 at 3.61 Å) [YCS₂Se₃ octahedron, angles 82 to 96°]", "C": "6 Y (4 at 2.52 and 2 at 2.53 Å)", "Se1": "6 Y (4 at 2.87 and 2 at 3.06 Å)", "Se2": "6 Y (2 at 2.87, 2 at 2.90 and 2 at 3.03 Å)", "S": "6 Y (4 at 2.75 and 2 at 2.76 Å)"}, "lowest_mixture_of_other_formulas": [{"formula": "Y8CSe4S3", "space_group": "R-3m", "share_of_atoms": 0.615, "formation_energy_eV_per_atom": -1.998, "structure_is_from": "Alexandria"}, {"formula": "Y6CSe5", "space_group": "C2/m", "share_of_atoms": 0.231, "formation_energy_eV_per_atom": -1.849, "structure_is_by_analogy": true}, {"formula": "Y3CS2", "space_group": "C2/m", "share_of_atoms": 0.154, "formation_energy_eV_per_atom": -1.829, "structure_is_by_analogy": true}], "energy_above_that_mixture_meV_per_atom": -9}, "notes_on_the_results": {"notes": ["Through its 1 C, 3 Se and 2 S, each Y shares edges with 12 Y, and corners with 6 Y (Y–C/S/Se–Y 171 to 180°).", "The relaxed crystal is itself among the listed phases, one from Alexandria.", "No lower state came from starting with parallel spins."]}, "run_times": {"relaxation_and_ground_state": ["The learned potential PET-MAD, first guess at the structure, which DFT may not use (12 atoms): 16 s on 4 vCPUs (Intel Xeon).", "r²SCAN single point, 2 runs (12 atoms): 18 s (135 k-points, light settings) and 21 s (32 k-points, spin-polarised) on 4 vCPUs (AMD EPYC).", "r²SCAN single point, 3 runs (12 atoms): from 11 s to 15 s (both of those: 135 k-points, spin-polarised, light settings) on 16 vCPUs (AMD EPYC), summing to 39 s.", "r²SCAN relaxation (12 atoms, 160 k-points, 5 steps): 16 s on 16 vCPUs (AMD EPYC).", "r²SCAN single point with band energies (12 atoms, 192 k-points, bands at 222 k-points): 20 s on 16 vCPUs (AMD EPYC).", "Together these used 24 vCPU-minutes."]}}